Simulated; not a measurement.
{"formula": "ZrSn2Cl8", "space_group": "C2/m", "property": "refractive index and optical absorption", "method": {"name": "r²SCAN+rVV10 by independent particles, moved to HSE06's gap, without excitons, local fields, phonons or spin–orbit coupling", "program": "dft", "known_error": "In our tests on 54 crystals with direct gaps over 1.2 eV, it missed the refractive index measured below the gap by 3% on average, while Abbe numbers were about a quarter too high, and absorption near the edge was often only half the measured."}, "notes": ["Local fields would lower the index and the absorption most for light polarised perpendicular to its layers. In our tests on four layered semiconductors, that index less the one within the layers was 0.2 to 0.6 too high, so a large birefringence may be half the real one, and a small one many times too small or of the wrong sign.", "The onsets share the error of HSE06's gap. In our tests on 31 oxides and halides of Zn, Cd, Ga, In, Ge, Sn or Sb, HSE06's gap was nearly always narrower than the measured one, by 0.55 eV on average.", "Coordinates of k are in the reciprocal axes of the conventional cell.", "The remaining notes are on the crystal's structure and ground state.", "The gap of a halide in r²SCAN+rVV10 is typically 25 to 35% too narrow, by our tests."], "structure": {"cell": {"a": 11.725, "b": 8.885, "c": 6.185, "beta": 109.41}, "sites": [["Zr", "2a", 0, 0, 0], ["Sn", "4i", 0.3441, 0, 0.5725], ["Cl", "4i", 0.1208, 0, 0.7522], ["Cl", "4i", 0.4166, 0, 0.211], ["Cl", "8j", 0.1403, 0.1937, 0.243]], "relaxed_in": "r²SCAN+rVV10", "starting_structure": "a calculated one from the Alexandria database"}, "values": {"refractive_index_at_long_wavelengths": 2.1, "electronic_permittivity": 4.4, "refractive_index_at_589_nm": 2.2, "refractive_index_at_589_nm_by_polarisation": {"along b": 2.17, "at 13° from c": 2.2, "at 32° from a": 2.24}, "birefringence_at_long_wavelengths": 0.068, "birefringence_at_589_nm": 0.072, "abbe_number": 13, "onset_of_direct_absorption_at_1_per_μm_eV": 3.42, "onset_above_band_gap_eV": 0.16, "onset_of_direct_absorption_at_10_per_μm_eV": 3.45, "direct_absorption_at_589_nm_per_μm": 0, "efficiency_of_an_ideal_solar_cell_0.5_μm_thick_by_direct_absorption_percent": 1.5}, "ground_state": {"method": "r²SCAN+rVV10", "program": "dft", "energy_above_hull_meV_per_atom": 34, "magnetic_order": "none"}, "notes_on_the_results": {"notes": ["Every transition is moved up by 0.65 eV, which makes the least direct gap 3.42 eV, as in HSE06. The band gap in HSE06 is 3.26 eV, and without phonons nothing is absorbed between the two.", "The transition across r²SCAN+rVV10's least direct gap, at a point near k = (0.59, 0.4, −0.43), is allowed: its Kane energy 2|p|²/m is 1.01 eV, as a mean over polarisations.", "Some polarisation reaches 1 per μm at 3.42 eV, and at 3.54 eV all of them do, a spread of 0.12 eV. The first polarisation lies along b and the last at 31° from a, 90° apart.", "Up to 10 eV, the mean ε₂, smoothed by 0.1 eV, has peaks of 2.4 at 3.6 eV, 7.0 at 5.3 eV and 5.6 at 6.4 eV."]}, "run_times": {"this_property": ["HSE06 single point with band energies (11 atoms, 36 k-points, bands at 8 k-points): 15 s on 16 vCPUs (Intel Xeon).", "r²SCAN+rVV10 single point with independent-particle optics (11 atoms, 60 k-points, 108 bands, k·p interpolation between the k-points): 93 s on 4 vCPUs (Intel Xeon).", "r²SCAN+rVV10 single point with independent-particle optics (11 atoms, 60 k-points, 1 k-point for the optics, 29 empty bands): 42 s on 4 vCPUs (Intel Xeon).", "Together these used 13 vCPU-minutes."]}}